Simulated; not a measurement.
{"formula": "Ba2TeF2", "space_group": "I4/mmm", "property": "electric field gradients and quadrupole couplings", "method": {"name": "r²SCAN+rVV10", "program": "dft", "known_error": "In our tests on 74 crystals, 83 quadrupole couplings of various elements lay typically 10% from the measured ones, and within 25% four times in five, though small ones can be far off."}, "notes": ["The gradients are for atoms at rest. Vzz is the tensor's principal value of largest size. A coupling is the size of eQVzz/h, for the isotope's tabulated quadrupole moment Q (Stone, IAEA, INDC(NDS)-0833, 2021).", "Spin–orbit coupling is left out, which can move the gradients at and beside Te. In our tests it moved some heavy elements' by next to nothing, and Bi's in Bi₂Se₃ by over half.", "The remaining notes are on the crystal's structure and ground state.", "The gap in r²SCAN+rVV10 is typically 20 to 30% too narrow, by our tests.", "With spin–orbit coupling a gap in r²SCAN+rVV10 is usually too narrow, so it needn't be nearer the real one than the gap without."], "values": {"sites": {"Ba": {"Vzz_1e21_V_per_m2": 5.22, "asymmetry": 0.0, "Vzz_axis": "along c", "isotope": "137Ba", "quadrupole_coupling_size_MHz": 29.8, "highest_NQR_line_MHz": 14.9}, "Te": {"Vzz_1e21_V_per_m2": 2.89, "asymmetry": 0.0}, "F": {"Vzz_1e21_V_per_m2": 0.32, "asymmetry": 0.0}}}, "structure": {"cell": {"a": 4.364, "c": 13.847}, "sites": [["Ba", "4e", 0, 0, 0.3568], ["Te", "2a", 0, 0, 0], ["F", "4d", 0, 0.5, 0.25]], "relaxed_in": "r²SCAN+rVV10", "starting_structure": "a calculated one from the Alexandria database"}, "ground_state": {"method": "r²SCAN+rVV10", "program": "dft", "energy_above_hull_meV_per_atom": 0, "magnetic_order": "none"}, "run_times": {"this_property": ["r²SCAN+rVV10 single point with electric field gradients (5 atoms, 288 k-points): 5 s on 4 vCPUs (AMD EPYC)."]}}